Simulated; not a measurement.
{"formula": "Pb2GeI6", "space_group": "R-3m", "property": "phonon spectrum", "method": {"name": "harmonic phonons by finite displacements in r²SCAN+rVV10", "program": "Our DFT code for the forces and phonopy 4.13 for the interpolation, with our own scripts for the force constants and sums", "known_error": "In our tests of r²SCAN, 11 of 136 crystals with a measured structure had an imaginary mode, and in 7 crystals whose lowest mode was at 20i to 73i cm⁻¹, VASP's lay within 9 cm⁻¹ of it."}, "notes": ["The force constants are from frozen waves at 4 distinct wavevectors, on a superlattice that is at least 8 Å across.", "The LO–TO splitting is from Born charges and ε∞ found by perturbation theory in our DFT code with r²SCAN.", "The optical frequencies at Γ are without the shift of the longitudinal modes.", "The zone's boundary is listed only where a wave doubles the cell.", "The dispersion's lines are in the reciprocal axes of the conventional cell, and run from Γ up to the wave that doubles the primitive cell. A point with * is interpolated, which is least sure for the lowest branches, and can make a real mode imaginary. At ζ = 0 the longitudinal modes have their shift for that direction. On a superlattice under 10 Å across, a low mode with * can be off by half or more, as one was in our test of HfVGe.", "A negative frequency is an imaginary one.", "Wavevectors q are in the reciprocal axes of the conventional cell.", "The vibrations are calculated without spin–orbit coupling, which can shift them with such heavy atoms.", "The remaining notes are on the crystal's structure and ground state.", "Without spin–orbit coupling, the gap in r²SCAN+rVV10 of a halide of Tl or Pb is typically about 10% too narrow.", "With spin–orbit coupling a gap in r²SCAN+rVV10 is usually too narrow, so it needn't be nearer the real one than the gap without."], "caution": "Some of these results are doubtful; see the notes after them.", "structure": {"cell": {"a": 4.427, "c": 63.453}, "sites": [["Pb", "6c", 0, 0, 0.4429], ["Ge", "3a", 0, 0, 0], ["I", "6c", 0, 0, 0.0788], ["I", "6c", 0, 0, 0.1929], ["I", "6c", 0, 0, 0.3072]], "relaxed_in": "r²SCAN+rVV10", "starting_structure": "a calculated one, made by putting other elements into a structure from the Materials Project or the Crystallography Open Database and relaxing it with the learned potential PET-OMat"}, "values": {"has_imaginary_modes": true, "most_imaginary_frequency_cm-1": -41, "most_imaginary_at": "q = (1/2, 0, 1/2)", "highest_frequency_cm-1": 167, "optical_frequencies_at_gamma_cm-1": [10, 10, 13, 13, 18, 18, 25, 28, 65, 65, 67, 67, 75, 75, 76, 76, 83, 83, 95, 95, 100, 125, 135, 164], "highest_longitudinal_frequency_at_gamma_cm-1": 167, "frequencies_at_zone_boundary_cm-1": {"q = (1/2, 0, 1/2)": [-41, -12, 27, 29, 30, 31, 46, 47, 49, 51, 65, 67, 69, 70, 72, 76, 76, 79, 79, 87, 88, 92, 93, 94, 112, 114, 149], "q = (0, 1/2, 1)": [-41, -12, 27, 29, 30, 31, 46, 46, 49, 51, 65, 67, 69, 70, 72, 75, 78, 78, 79, 87, 88, 92, 93, 94, 112, 114, 149], "q = (0, 0, 3/2)": [8, 8, 8, 8, 11, 11, 14, 15, 19, 19, 32, 65, 65, 67, 67, 75, 75, 76, 76, 83, 83, 93, 98, 98, 134, 135, 167]}, "dispersion_cm-1": {"(ζ, 0, 0)": {"ζ = 0": [0, 0, 0, 10, 13, 13, 15, 18, 25, 28, 50, 65, 67, 67, 75, 75, 76, 76, 83, 83, 95, 95, 100, 125, 127, 135, 164], "ζ = 3/4*": [-22, 26, 27, 31, 32, 35, 45, 48, 48, 52, 66, 67, 70, 70, 71, 72, 73, 74, 86, 87, 91, 100, 105, 112, 116, 127, 149], "ζ = 3/2": [-41, -12, 27, 29, 30, 31, 46, 46, 49, 51, 65, 67, 69, 70, 72, 75, 78, 78, 79, 87, 88, 92, 93, 94, 112, 114, 149]}, "(ζ, ζ, 0)": {"ζ = 0": [0, 0, 0, 10, 13, 13, 15, 18, 25, 28, 50, 65, 67, 67, 75, 75, 76, 76, 83, 83, 95, 95, 100, 125, 127, 135, 164], "ζ = 1/3*": [29, 29, 34, 34, 45, 46, 46, 46, 55, 60, 68, 71, 71, 73, 73, 74, 75, 75, 77, 78, 78, 101, 101, 101, 101, 108, 108], "ζ = 1/2": [-41, -12, 27, 29, 30, 31, 46, 46, 49, 51, 65, 67, 69, 70, 72, 75, 78, 78, 79, 87, 88, 92, 93, 94, 112, 114, 149]}, "(0, 0, ζ)": {"ζ = 0": [0, 0, 0, 10, 10, 13, 13, 18, 18, 25, 28, 65, 65, 67, 67, 75, 75, 76, 76, 83, 83, 95, 95, 100, 134, 135, 167], "ζ = 3/4*": [4, 4, 8, 9, 9, 12, 12, 18, 18, 21, 30, 65, 65, 67, 67, 75, 75, 76, 76, 83, 83, 94, 97, 100, 134, 135, 167], "ζ = 3/2": [8, 8, 8, 8, 11, 11, 14, 15, 19, 19, 32, 65, 65, 67, 67, 75, 75, 76, 76, 83, 83, 93, 98, 98, 134, 135, 167]}}, "density_of_states": {"bin_width_cm-1": 10, "percent_of_modes": [0, 1, 6, 11, 10, 5, 13, 17, 10, 7, 6, 5, 1, 2, 2, 0, 0], "percent_imaginary": 3.4}, "mean_frequency_cm-1": null, "zero_point_energy_meV_per_atom": null, "vibrational_entropy_J_per_K_mol_atoms": null, "isochoric_heat_capacity_J_per_K_mol_atoms": null}, "ground_state": {"method": "r²SCAN+rVV10", "program": "our DFT code", "energy_above_hull_meV_per_atom": 12, "magnetic_order": "none"}, "notes_on_the_results": {"notes": ["There are imaginary modes at 2 of the 4 wavevectors that were calculated. The lowest calculated mode is 41i cm⁻¹ at q = (1/2, 0, 1/2). It has 70% of its kinetic energy on Ge and 30% on I, and moves the atoms mostly perpendicular to c. Ge moves furthest. So the crystal would distort at 0 K, unless zero-point motion prevents it. Heat can make such a structure stable, which harmonic phonons can't show.", "The sums over the modes don't count as values, since they need every mode to be real. With every imaginary mode, which is 3.4% of all, taken as a real one of the same size, the sums over the zone give a mean frequency of 69 cm⁻¹, a zero-point energy of 12.9 meV per atom, and at 298 K an entropy of 55.4 and a heat capacity of 24.7 J/(K·mol of atoms)."]}, "run_times": {"this_property": ["Our DFT code, r²SCAN+rVV10 single point (9 atoms, 128 k-points): 25 s on 4 vCPUs (Intel Xeon).", "Our DFT code, r²SCAN+rVV10 single point, 36 runs: from 15 s (9 atoms, 128 k-points) to 1.8 min (18 atoms, 64 k-points) on 16 vCPUs, summing to 27 min.", "Our DFT code, r²SCAN DFPT permittivity and Born charges with their ground state (9 atoms, 49 k-points, further k-points of its own for the field's response): 22 s on 16 vCPUs (Intel Xeon).", "phonopy, phonon spectrum and thermal properties from given force constants (9 atoms): 3 s on 4 vCPUs (AMD EPYC).", "phonopy, phonon density of states from given force constants (9 atoms): 2 s on 4 vCPUs (AMD EPYC).", "phonopy, phonon dispersion from given force constants (9 atoms): 2 s on 4 vCPUs (AMD EPYC).", "Together these used 7.3 vCPU-hours."]}}